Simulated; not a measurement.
{"formula": "Cu3Sn", "space_group": "Pmmn", "property": "orbital make-up of the electronic states", "method": {"name": "r²SCAN, with Löwdin's projections of the states", "program": "our DFT code", "known_error": "In our tests on 61 crystals, our DFT code and VASP agreed within 0.05 eV on a centre and 1 point on a share nine times in ten, but another choice of orbitals often changes a share by 10 to 60% of itself, and typically moves a centre by 0.1 eV, or by 0.3 for an early metal's d and 0.7 for a metal's p."}, "notes": ["Our DFT code projects the states on free atoms' orbitals, made orthogonal by Löwdin's method, and our own script averages over energy, so counts and shares are approximate.", "A shell's centre is the mean energy of the middle 80% of its filled states, over all its element's atoms, and its marks are the means around their 10% and 90% points. Its count includes its share of the bonds, so a formally empty shell has one too.", "Energies are from the Fermi level, and states are counted down to −12 eV, or −17 for Sn 5s and Sn 5p. A shell may have gaps between its marks, so its centre is a mean and needn't be a level. Weight in a distant band can pull a mark far out, and the centre too.", "Densities of states are of both spins, and are converged to about 5%, except beside narrow peaks and in dips. Those at the Fermi level are averaged over about 0.1 eV, so beside a steep edge they take in its tail.", "The rest of the states lies in shells that aren't named, such as most elements' outer s, or in no orbital, as between the atoms. Most metals' empty p shells aren't projected on, so their neighbours' counts and shares take in part of that weight.", "These states are calculated without spin–orbit coupling, which would split Sn 5p.", "The remaining notes are on the crystal's structure and ground state.", "r²SCAN puts grey tin, the reference for Sn, about 0.1 eV per atom too far below white tin, the metal (against the real difference in Mehl et al., arXiv:2010.07168). So a metal's formation energy can be about 0.1 eV too high for each Sn atom, as our fit to measured intermetallics also finds, with a wide scatter. That changes its energy above the hull only where elemental Sn is a competing phase."], "caution": "The crystal's structure or ground state is in some doubt; see the notes after the results.", "structure": {"origin_choice": 2, "cell": {"a": 4.264, "b": 5.482, "c": 4.8}, "sites": [["Cu", "2a", 0.25, 0.25, 0.2022], ["Cu", "4e", 0.25, 0.5035, 0.6549], ["Sn", "2b", 0.25, 0.75, 0.1573]], "relaxed_in": "r²SCAN", "starting_structure": "a calculated one from the Materials Project"}, "values": {"filled_shells": {"Cu 3d": {"electrons_per_atom": 9.8, "centre_eV": -3.35, "lower_mark_eV": -4.6, "upper_mark_eV": -2.3}, "Sn 5s": {"electrons_per_atom": 1.5, "centre_eV": -8.11, "lower_mark_eV": -10.6, "upper_mark_eV": -1.8}, "Sn 5p": {"electrons_per_atom": 3.4, "centre_eV": -4.02, "lower_mark_eV": -7.1, "upper_mark_eV": -0.7}}, "states_at_the_fermi_level_per_eV_per_atom": 0.26, "mean_states_per_eV_per_atom_in_ranges_from_the_fermi_level": {"−1.5 to 0 eV": 0.35, "−0.3 to 0 eV": 0.27, "0 to 0.3 eV": 0.24, "0 to 1.5 eV": 0.2}, "shares_at_the_fermi_level_percent": {"Sn 5p": 41, "Cu 3d": 25, "Sn 5s": 7, "the rest": 28}, "states_at_the_fermi_level_per_eV_per_atom_of_its_element": {"Cu 3d": 0.087, "Sn 5s": 0.069, "Sn 5p": 0.43}}, "ground_state": {"method": "r²SCAN", "program": "our DFT code", "energy_above_hull_meV_per_atom": 32, "magnetic_order": "none"}, "notes_on_the_results": {"notes": ["Within 1.5 eV of the Fermi level the density of states, per eV and atom and averaged over about 0.1 eV, is highest (0.46) at the lower end of that range. Within 1.5 eV of the Fermi level it is lowest (0.14) at +0.95 eV.", "The remaining notes are on the crystal's structure and ground state.", "Another structure of this formula, one from the Materials Project in space group P6_3/mmc, lies 5 meV per atom below the crystal."]}, "run_times": {"this_property": ["Our DFT code, r²SCAN single point with density of states (8 atoms, 448 k-points, 2,688-point k-mesh for the density of states): 40 s on 16 vCPUs (Intel Xeon)."]}}